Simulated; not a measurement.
{"guest": "Sc", "face": "ZrSi₂(021)", "about": "Sc in place of Zr, from the face inwards. That bears on whether it gathers at the face of a growing film of ZrSi2, or is buried in it. The face was cut from the crystal with a = 3.70, b = 14.79, c = 3.67 Å, with Si outermost.", "method": "Plane-wave PAW DFT in VASP 6.6.1, with its usual datasets at 450 eV. rev-vdW-DF2 made the structures, from the proposals of the learned potential PET-MAD. RPBE, BEEF-vdW and r²SCAN+rVV10 are single points on those, with all lengths scaled to each one's own lattice. The face is an ideal one, in a small cell with no other defect, and energies are electronic unless they say otherwise. The slab is Zr16Si32, 12.2 Å thick with its lowest 16 atoms held, in a cell of 0.61 nm² by 25.7 Å. Its k-mesh is 3×3 for structures and 4×5 shifted for energies, which are extrapolated from a Gaussian smearing of 0.2 eV, and have a dipole correction. The slab's runs have no spin, and each state was tested for a magnet from one start in rev-vdW-DF2. Against rev-vdW-DF2's, lengths are +0.7% in RPBE, +0.0% in BEEF-vdW, -0.2% in r²SCAN+rVV10. The guest is counted from solid Sc, and the atom that it replaces from solid Zr, which needn't be in equilibrium with this compound.", "search": "One Zr atom was replaced in each of 3 of its planes. At each site, PET-MAD relaxed 32 starts up to 1.5 Å off the site, and DFT the lowest one or two that stayed within 2.4 Å of it and left the other atoms on theirs. Any structure in which whole planes of the film had slid was set aside, even if lower, since these values are for the unfaulted film. The guest may be lower between the atoms, on top of the face, or where a neighbour has filled the site, none of which is sought here, and nor is any barrier.", "known_errors": ["Our check against measurements, mostly quoted ones, had only lone atoms in pure metals, with no halogen and only two on a lattice site. It added the interstitials' zero-point energies. For the deepest H's energy against the enthalpy of solution in the bulk, in 14 cases (H), rev-vdW-DF2 was off by a mean 0.11 eV (24% of their mean size), and by 21% in the changes between them, which met our mark. The first figure is 42% in RPBE, 52% in BEEF-vdW and 23% in r²SCAN+rVV10. For the face's state against the deepest, beside the enthalpy of segregation, in 15 cases (C, S, Si and H), rev-vdW-DF2 was off by a mean 0.29 eV (23% of their mean size), and by 56% in the changes between them, which missed our mark. The first figure is 25% in RPBE, 25% in BEEF-vdW and 30% in r²SCAN+rVV10. Those on a lattice site were off by 0.70 eV (50%) and 0.75 eV (79%), against measurements that we had marked beforehand as weak.", "In random samples, the differences between a case's states and tops moved by a mean 0.01 eV (1% of their mean size) and at most 0.10 eV, in 174 cases, with two more k-points each way in rev-vdW-DF2. Lone atoms' formation energies then moved by a mean 0.01 eV (1% of their mean size) and at most 0.14 eV, in 171 cases. The Bader charges' grid wasn't tested.", "Our DFT code, a second code with its own datasets, differed on the energies between states and tops by a mean 0.02 eV (1% of their mean size) and at most 0.14 eV, in 122 cases, and in r²SCAN+rVV10 by a mean 0.02 eV (1% of their mean size) and at most 0.15 eV, in 122 cases. It didn't repeat the formation energies.", "On lattice sites, a larger slab moved those differences in rev-vdW-DF2 by a mean 0.11 eV (13% of their mean size) and at most 0.53 eV, in 18 cases, and the formation energies by a mean 0.09 eV (5% of their mean size) and at most 0.59 eV, in 20 cases.", "Between the atoms, a larger slab moved those differences in rev-vdW-DF2 by a mean 0.08 eV (4% of their mean size) and at most 0.37 eV, in 9 cases, and the formation energies by a mean 0.05 eV (4% of their mean size) and at most 0.20 eV, in 9 cases.", "With three times the starts, on the same potential, 1 of 119 states and 1 of 15 tops were new or over 0.05 eV lower."], "sites": [{"site_under_the_outermost_atoms_Å": 1.1, "the_guest_lies": "in the site", "formation_energy_eV": {"rev-vdW-DF2": 0.13, "RPBE": 0.21, "BEEF-vdW": 0.17, "r²SCAN+rVV10": 0.19, "range": "0.08 eV, 46% of their mean size", "signs": "agree"}, "energy_over_that_at_4.6_Å_eV": {"rev-vdW-DF2": -0.21, "RPBE": -0.21, "BEEF-vdW": -0.23, "r²SCAN+rVV10": -0.22, "range": "0.02 eV, 9% of their mean size", "signs": "agree"}, "in_rev-vdW-DF2": {"move_off_the_site_Å": 0.12, "height_over_the_clean_face's_outermost_atoms_Å": -0.97, "nearest_neighbours_Å": {"Si": [2.73, 2.77, 2.77, 2.78, 2.78, 2.84, 2.84, 2.89]}, "bader_charge_e": 1.39, "largest_move_of_a_film_atom_Å": 0.05, "it_and_its_neighbours_Å": "Sc 0.00 0.00 -0.97; Si -2.61 -0.59 -0.44; Si 1.94 -1.44 -2.32; Si 1.14 2.13 -2.32; Si 1.37 2.21 0.00; Si 2.19 -1.42 0.00; Si -1.48 -2.21 -1.94; Si -2.29 1.37 -1.93; Si -1.07 -0.24 -3.65"}}, {"site_under_the_outermost_atoms_Å": 4.3, "the_guest_lies": "in the site", "formation_energy_eV": {"rev-vdW-DF2": 0.39, "RPBE": 0.47, "BEEF-vdW": 0.44, "r²SCAN+rVV10": 0.46, "range": "0.08 eV, 18% of their mean size", "signs": "agree"}, "energy_over_that_at_4.6_Å_eV": {"rev-vdW-DF2": 0.05, "RPBE": 0.05, "BEEF-vdW": 0.05, "r²SCAN+rVV10": 0.05, "range": "0.00 eV, of values near zero", "signs": "agree"}, "in_rev-vdW-DF2": {"move_off_the_site_Å": 0.01, "height_over_the_clean_face's_outermost_atoms_Å": -4.32, "nearest_neighbours_Å": {"Si": [2.7, 2.7, 2.71, 2.71, 2.81, 2.84, 2.84, 2.84, 3.02, 3.03]}, "bader_charge_e": 1.32, "largest_move_of_a_film_atom_Å": 0.03, "it_and_its_neighbours_Å": "Sc 0.00 0.00 -4.32; Si 1.07 2.12 -5.60; Si 1.87 -1.47 -5.60; Si -0.47 1.78 -2.34; Si 0.33 -1.81 -2.34; Si -2.67 -0.60 -3.66; Si -1.08 -0.24 -6.93; Si -2.29 1.37 -5.28; Si -1.48 -2.22 -5.28; Si 2.49 -1.33 -3.25; Si 1.69 2.27 -3.25"}}, {"site_under_the_outermost_atoms_Å": 4.6, "the_guest_lies": "in the site", "formation_energy_eV": {"rev-vdW-DF2": 0.34, "RPBE": 0.43, "BEEF-vdW": 0.39, "r²SCAN+rVV10": 0.41, "range": "0.09 eV, 23% of their mean size", "signs": "agree"}, "in_rev-vdW-DF2": {"move_off_the_site_Å": 0.02, "height_over_the_clean_face's_outermost_atoms_Å": -4.63, "nearest_neighbours_Å": {"Si": [2.7, 2.7, 2.7, 2.71, 2.8, 2.82, 2.83, 2.91, 2.92, 2.92]}, "bader_charge_e": 1.31, "largest_move_of_a_film_atom_Å": 0.02, "it_and_its_neighbours_Å": "Sc 0.00 0.00 -4.63; Si -0.28 1.82 -6.60; Si 0.53 -1.77 -6.60; Si -0.97 -2.10 -3.24; Si -1.78 1.49 -3.24; Si 2.66 0.60 -5.29; Si 1.47 2.21 -3.66; Si 2.27 -1.38 -3.67; Si 1.04 0.23 -1.93; Si -2.40 1.35 -5.59; Si -1.59 -2.25 -5.59"}}], "run_times": ["rev-vdW-DF2 single points on a crystal at several volumes in VASP, 3 runs (2 to 6 atoms): 289 to 877 s each on 16 vCPUs (AMD EPYC, Intel Xeon).", "RPBE single points on a crystal at several volumes in VASP, 3 runs (2 to 6 atoms): 52 to 248 s each on 16 vCPUs (AMD EPYC, Intel Xeon).", "BEEF-vdW single points on a crystal at several volumes in VASP, 3 runs (2 to 6 atoms): 356 to 932 s each on 16 vCPUs (AMD EPYC, Intel Xeon).", "r²SCAN+rVV10 single points on a crystal at several volumes in VASP, 3 runs (2 to 6 atoms): 231 to 2,069 s each on 16 vCPUs (AMD EPYC).", "a search with the learned potential PET-MAD, 4 runs (48 atoms): 24 to 39 s each on 16 vCPUs (AMD EPYC, Intel Xeon).", "rev-vdW-DF2 relaxation of a slab in VASP, with the learned potential PET-MAD choosing the steps, 5 runs (48 atoms): 374 to 1,899 s each on 16 vCPUs (AMD EPYC).", "rev-vdW-DF2 single point on a slab in VASP, with Bader's charges by critic2, 4 runs (48 atoms): 431 to 2,056 s each on 16 vCPUs (AMD EPYC, Intel Xeon).", "RPBE, BEEF-vdW and r²SCAN+rVV10 single points on a slab in VASP, 4 runs (48 atoms): 1,363 to 3,457 s each on 16 vCPUs (AMD EPYC).", "rev-vdW-DF2 test for spin in VASP, 4 runs (48 atoms): 939 to 8,072 s each on 16 vCPUs (AMD EPYC)."]}